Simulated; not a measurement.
{"formula": "K3Sm2SbTe6", "space_group": "C2/m", "property": "relaxed structure and formation energy", "method": {"name": "r²SCAN+rVV10", "program": "our DFT code"}, "notes": ["A learned potential took the relaxation's first steps, and DFT finished it. No distortion of lower symmetry was looked for, except any that an order of spins or orbitals brings, so the crystal may be unstable against one.", "The values with spin–orbit coupling rest on a further run, with no atom moved. All the others leave it out. In our tests on six compounds, our DFT code and VASP differed by 0.01 eV per atom on average in the coupling's effect on the formation energy.", "The hull is built from a list of measured and predicted phases of these elements, in the same method. Most of those were relaxed by a learned potential and then loosely by DFT, which in a few left the potential's cell as it was.", "A label such as K1 counts that element's sites, in the structure's order.", "Our list of phases has no other structure of this formula, so none was compared.", "Sm is calculated as trivalent, with its 4f electrons held in the core, so their moment and levels are left out. Its PAW file is pslibrary's, regenerated with an added f projector that was set by agreement with VASP.", "Holding 4f in the core leaves false steps in formation energy from one lanthanide to the next. The energy above the hull mostly cancels these steps. A frozen 4f shell overstates the lanthanides' contraction. In our r²SCAN tests against measured cells, insulators' volumes were typically 2% too large with Pr or Nd and 1 to 2% too small with Dy to Tm, against 0.5% too large with Y, La or Lu. Sm's empty 4f level may really lie below the conduction band, and narrow the gap.", "The gap in r²SCAN+rVV10 is usually too narrow, unless a real 4f level lies inside it.", "With spin–orbit coupling a gap in r²SCAN+rVV10 is usually too narrow, so it needn't be nearer the real one than the gap without.", "Its values with spin–orbit coupling are our DFT code's without it, plus the changes that VASP finds in r²SCAN, since our DFT code can't add it with our PAW files that hold 4f electrons in the core."], "structure": {"cell": {"a": 7.831, "b": 13.562, "c": 8.501, "beta": 107.89}, "sites": [["K", "2a", 0, 0, 0], ["K", "4g", 0, 0.3323, 0], ["Sm", "4h", 0, 0.1665, 0.5], ["Sb", "2d", 0, 0.5, 0.5], ["Te", "4i", 0.2435, 0, 0.7128], ["Te", "8j", 0.2347, 0.3361, 0.7126]], "relaxed_in": "r²SCAN+rVV10", "before_relaxation": {"source": "a calculated one from the Alexandria database", "space_group": "C2/m", "cell": {"a": 7.914, "b": 13.707, "c": 8.642, "beta": 107.79}, "sites": [["K", "2a", 0, 0, 0], ["K", "4g", 0, 0.333, 0], ["Sm", "4h", 0, 0.1665, 0.5], ["Sb", "2d", 0, 0.5, 0.5], ["Te", "4i", 0.2421, 0, 0.7092], ["Te", "8j", 0.2336, 0.3361, 0.7091]]}}, "values": {"formation_energy_eV_per_atom": -1.314, "energy_above_hull_meV_per_atom": 5, "band_gap_eV": 2.04, "gap_is_direct": false, "least_direct_gap_eV": 2.16, "density_g_per_cm3": 5.05, "volume_Å3_per_atom": 35.8, "magnetic_order_without_4f_moments": "none", "formation_energy_with_spin_orbit_eV_per_atom": -1.3, "band_gap_with_spin_orbit_eV": 1.89, "least_direct_gap_with_spin_orbit_eV": 1.97, "dimensions_of_bonding": 3, "is_polar": false, "nearest_neighbours_Å": {"Sb–Te": 3.09, "Sm–Te": 3.14, "K–Te": 3.48}, "neighbours": {"K1": "6 Te (4 at 3.48 and 2 at 3.53 Å) [KTe₆ octahedron, angles 79 to 101°]", "K2": "6 Te (2 at 3.48, 2 at 3.49 and 2 at 3.52 Å) [KTe₆ octahedron, angles 79 to 100°]", "Sm": "6 Te (4 at 3.14 and 2 at 3.15 Å) [SmTe₆ octahedron, angles 86 to 93°]", "Sb": "6 Te at 3.09 Å [SbTe₆ octahedron]", "Te1": "1 Sb at 3.09 Å, 2 Sm at 3.14 Å and 3 K (2 at 3.49 and 1 at 3.53 Å)", "Te2": "1 Sb at 3.09 Å, 2 Sm at 3.14 and 3.15 Å and 3 K (2 at 3.48 and 1 at 3.52 Å)"}, "lowest_mixture_of_other_formulas": [{"formula": "KSmTe2", "space_group": "R-3m", "share_of_atoms": 0.667, "formation_energy_eV_per_atom": -1.673, "structure_is_from": "the Materials Project"}, {"formula": "KSbTe2", "space_group": "R-3m", "share_of_atoms": 0.333, "formation_energy_eV_per_atom": -0.611, "structure_is_by_analogy": true}], "energy_above_that_mixture_meV_per_atom": 5}, "notes_on_the_results": {"notes": ["Through its 6 Te, Sm shares edges with 3 Sm and 3 Sb. Through its 6 Te, Sb shares edges with 6 Sm. That count leaves out K.", "The formation energy is relative to bcc K, rhombohedral Sm, rhombohedral Sb and trigonal Te.", "No moments survive from a start with parallel spins.", "The band gap is indirect, from a point near k = (0.22, 0, 0) to the zone-boundary point k = (0, 1, 0). The least direct gap lies at a point near k = (0, 0.51, 0). Here k is in the reciprocal axes of the conventional cell.", "In VASP's r²SCAN, the gap with spin–orbit coupling is 1.92 eV, against 2.07 eV without it. Its band edges weren't searched for again with spin–orbit coupling, so its gap with that may be too wide."], "on_the_method": {"known_error": "On compounds with a large volume per atom in our tests, it missed measured formation enthalpies by 0.06 eV per atom and volumes by 1.7% on average. Its competing phases and elements may have used any of our builds. Put on one zero, their energies agreed within 0.13 meV per atom in nine of ten, but about one magnetic run in fifty ended in another state."}}, "run_times": {"relaxation_and_ground_state": ["The learned potential PET-OMat, first guess at the structure, which DFT may not use (12 atoms): 8 s on 4 vCPUs (AMD EPYC).", "Our DFT code, r²SCAN+rVV10 single point (12 atoms, 3×3×3 k-mesh, spin-polarised): 29 s on 4 vCPUs (Intel Xeon).", "Our DFT code, r²SCAN+rVV10 relaxation, 2 runs (12 atoms): 12 s (100 k-points, 2 steps) and 15 s (3×3×3 k-mesh, 6 steps) on 16 vCPUs (Intel Xeon).", "Our DFT code, r²SCAN+rVV10 single point with band energies, 2 runs (12 atoms, 3×3×3 k-mesh): 17 s (bands at 58 k-points) and 23 s (bands at 82 k-points) on 16 vCPUs (Intel Xeon).", "Our DFT code, r²SCAN+rVV10 single point with band energies (12 atoms, 3×3×3 k-mesh, bands at 15 k-points): 30 s on 4 vCPUs (Intel Xeon)."]}}